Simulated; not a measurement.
{"formula": "Co4Ni7Pt", "space_group": "P-1", "property": "magnetic moments under pressure", "method": {"name": "r²SCAN, from cells of slightly less and more volume with the shape and atoms relaxed, at 0 K", "program": "dft", "known_error": "In our tests of r²SCAN on three strongly magnetic metals, the net moment's fall with pressure was within 12% of the measured one in two of them, but three times too small in YFe₂, and in 29 crystals whose d ln m/d ln V was 1 or more, another meta-GGA found no magnetic order in half, and typically differed by a factor of two in the rest."}, "notes": ["The values leave out spin–orbit coupling.", "The remaining notes are on the crystal's structure and ground state.", "r²SCAN puts the magnetic metals Cr, Fe and Co too low in energy beside many of their compounds, so one that has been made can seem unstable, most of all where that element is among its competing phases.", "r²SCAN can give a metal moments that are too large, or that the real one lacks, and can choose the wrong order."], "values": {"log_moment_slope_with_log_volume": 0.6, "hydrostatic_bulk_modulus_GPa": 221}, "structure": {"cell": {"a": 4.284, "b": 5.062, "c": 6.554, "alpha": 78.9, "beta": 72.56, "gamma": 89.89}, "sites": [["Co", "2i", 0.0028, 0.6683, 0.3423], ["Co", "2i", 0.5002, 0.0841, 0.6624], ["Ni", "1a", 0, 0, 0], ["Ni", "2i", 0.0003, 0.8396, 0.6622], ["Ni", "2i", 0.4963, 0.4145, 0.3391], ["Ni", "2i", 0.4982, 0.76, 1], ["Pt", "1c", 0, 0.5, 0]], "relaxed_in": "r²SCAN", "starting_structure": "a calculated one from the Alexandria database"}, "ground_state": {"method": "r²SCAN", "program": "dft", "energy_above_hull_meV_per_atom": 23, "magnetic_order": "ferromagnetic"}, "notes_on_the_results": {"notes": ["With 2% less and more volume (steps of 0.02 in ln V), and the shape and atoms relaxed, in the same magnetic order, the pressure changes by +4.62 and −4.20 GPa, which is a bulk modulus of 221 GPa. Each 1% of volume changes a by 0.32%, b by 0.34% and c by 0.32%, and the angles too.", "The integral of the spin density's size, which is 1.29 μB per atom, changes by −1.25% when squeezed and by +1.15% when stretched, so d ln m/d ln V is 0.60. The net moment changes by −0.137 and +0.122 μB per formula unit."]}, "run_times": {"this_property": ["r²SCAN relaxation in a fixed cell, 11 runs (12 atoms, 700 k-points, spin-polarised): from 50 s (2 steps) to 3.6 min (3 steps) on 16 vCPUs, summing to 27 min."]}}